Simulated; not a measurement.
{"formula": "Ta5RuPt4", "space_group": "P4/mmm", "property": "Bader charges", "method": {"name": "r²SCAN, with Bader's analysis of the density", "program": "our DFT code", "known_error": "In our tests on over 100 crystals, our DFT code's and VASP's mean charges of an element differed by 0.01 e in the median, and by about 0.3 e at most, in perchlorates, where our DFT code's match a calculation with all the electrons."}, "notes": ["Sites are numbered by element in the order of the structure's list, and are given only where an element's atoms differ by 0.05 e or more.", "A Bader charge is not an oxidation state: in a salt it's usually smaller, and in an alloy it also counts how the atoms share the space.", "Our own script averages the atoms' charges, and gives any maximum of the density on a bond between two like atoms of a non-metal or metalloid to those atoms.", "Electrons between the atoms, as in an electride, count as an atom's unless the density has a maximum there.", "The values leave out spin–orbit coupling."], "values": {"mean_charges_e": {"Ta": 1.14, "Ru": -1.02, "Pt": -1.17}, "charges_of_unlike_sites_e": {"Ta1": 1.18, "Ta2": 1.19, "Ta3": 1.08}, "mean_basin_volumes_Å3": {"Ta": 13.5, "Ru": 16.8, "Pt": 19.1}}, "structure": {"cell": {"a": 2.825, "c": 20.13}, "sites": [["Ta", "1a", 0, 0, 0], ["Ta", "2g", 0, 0, 0.2027], ["Ta", "2g", 0, 0, 0.4067], ["Ru", "1d", 0.5, 0.5, 0.5], ["Pt", "2h", 0.5, 0.5, 0.1014], ["Pt", "2h", 0.5, 0.5, 0.3031]], "relaxed_in": "r²SCAN", "starting_structure": "a calculated one from the Alexandria database"}, "ground_state": {"method": "r²SCAN", "program": "our DFT code", "energy_above_hull_meV_per_atom": 51, "magnetic_order": "none"}, "run_times": {"this_property": ["Our DFT code, r²SCAN single point with Bader charges (10 atoms, 676 k-points): 39 s on 4 vCPUs (AMD EPYC)."]}}